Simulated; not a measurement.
{"formula": "KCuZrTe3", "space_group": "P2_1/m", "property": "orbital make-up of the electronic states", "method": {"name": "r²SCAN+rVV10, with Löwdin's projections of the states", "program": "our DFT code", "known_error": "In our tests on 61 crystals, our DFT code and VASP agreed within 0.05 eV on a centre and 1 point on a share nine times in ten, but another choice of orbitals often changes a share by 10 to 60% of itself, and typically moves a centre by 0.1 eV, or by 0.3 for an early metal's d and 0.7 for a metal's p."}, "notes": ["Our DFT code projects the states on free atoms' orbitals, made orthogonal by Löwdin's method, and our own script averages over energy, so counts and shares are approximate.", "A shell's centre is the mean energy of the middle 80% of its filled states, over all its element's atoms, and its marks are the means around their 10% and 90% points. Its count includes its share of the bonds, so a formally empty shell has one too.", "Energies are from the valence-band top, and states are counted down to −12 eV, or −17 for K 3p, Zr 4d, Te 5s and Te 5p. A shell may have gaps between its marks, so its centre is a mean and needn't be a level. Weight in a distant band can pull a mark far out, and the centre too.", "The shares of the highest filled and the lowest empty state are means over any states that are degenerate with them. Those within 0.3 eV can differ, since a flatter band nearby can outweigh that state.", "The rest of the states lies in shells that aren't named, such as most elements' outer s, or in no orbital, as between the atoms. Most metals' empty p shells aren't projected on, so their neighbours' counts and shares take in part of that weight.", "These states are calculated without spin–orbit coupling, which would split Te 5p, and could mix or swap the make-up of the band edges.", "The remaining notes are on the crystal's structure and ground state.", "r²SCAN+rVV10 puts Cu's and Ag's filled d levels too high, so such a compound's gap is typically 0.6 to 1.1 eV too narrow, and can close."], "structure": {"cell": {"a": 8.573, "b": 4.133, "c": 10.797, "beta": 111.64}, "sites": [["K", "2e", 0.2237, 0.25, 0.1942], ["Cu", "2e", 0.4154, 0.25, 0.8955], ["Zr", "2e", 0.8003, 0.25, 0.3303], ["Te", "2e", 0.4297, 0.25, 0.6592], ["Te", "2e", 0.7423, 0.25, 0.0547], ["Te", "2e", 0.9396, 0.25, 0.6282]], "relaxed_in": "r²SCAN+rVV10", "starting_structure": "a calculated one from the Alexandria database"}, "values": {"filled_shells": {"K 3p": {"electrons_per_atom": 6.0, "centre_eV": -14.66, "lower_mark_eV": -14.7, "upper_mark_eV": -14.6}, "Cu 3d": {"electrons_per_atom": 9.8, "centre_eV": -2.73, "lower_mark_eV": -3.8, "upper_mark_eV": -1.5}, "Zr 4d": {"electrons_per_atom": 2.8, "centre_eV": -2.98, "lower_mark_eV": null, "upper_mark_eV": -1.3}, "Te 5s": {"electrons_per_atom": 1.8, "centre_eV": -11.31, "lower_mark_eV": -11.9, "upper_mark_eV": -9.1}, "Te 5p": {"electrons_per_atom": 4.7, "centre_eV": -2.86, "lower_mark_eV": -4.6, "upper_mark_eV": -1.1}}, "shares_within_0.3_eV_of_the_valence_band_top_percent": {"Te 5p": 64, "Cu 3d": 19, "Zr 4d": 15, "the rest": 2}, "shares_within_0.3_eV_of_the_conduction_band_bottom_percent": {"Zr 4d": 77, "Te 5p": 12, "Cu 3d": 2, "Te 5s": 1, "the rest": 9}, "shares_of_the_highest_filled_state_percent": {"Te 5p": 67, "Cu 3d": 18, "Zr 4d": 14, "the rest": 1}, "shares_of_the_lowest_empty_state_percent": {"Zr 4d": 80, "Te 5p": 9, "Cu 3d": 1, "Te 5s": 1, "the rest": 9}}, "ground_state": {"method": "r²SCAN+rVV10", "program": "our DFT code", "energy_above_hull_meV_per_atom": 0, "magnetic_order": "none"}, "notes_on_the_results": {"notes": ["Part of Zr 4d lies far down, among the s bands, which pull its lower mark down to −7.6 eV, so that isn't given as a value.", "The highest energy at which K 3p holds most of the states is −14.58 eV, and the next band begins 2.15 eV above that.", "The remaining notes are on the crystal's structure and ground state.", "Spin–orbit coupling takes the ground state's density of states at the Fermi level from 0.00 to 0.02 per eV per atom."]}, "run_times": {"this_property": ["Our DFT code, r²SCAN+rVV10 single point with density of states (12 atoms, 180 k-points, 588-point k-mesh for the density of states): 31 s on 16 vCPUs (AMD EPYC)."]}}